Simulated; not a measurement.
{"formula": "CsTl2AgCl4", "space_group": "Cmcm", "property": "band gap", "method": {"name": "HSE06, without phonons or spin–orbit coupling, but for the values that name the coupling", "program": "dft", "known_error": "In our tests on 80 compounds of Cu or Ag, HSE06 missed the measured gap by 0.35 eV on average, and was usually too narrow."}, "notes": ["HSE06's band edges were sought on its k-mesh, at points where the ground state's bands lie at or near their edges, and where its own levels pointed to a narrower gap. So a place that symmetry doesn't fix is usually taken from those bands, and is only rough.", "The change that spin–orbit coupling makes to the gap is from HSE06 made self-consistent with it.", "In our tests on five halides of Tl or Pb, HSE06's gap with the coupling was 0.4 to 1.0 eV narrower than the measured one.", "Coordinates of k are in the reciprocal axes of the conventional cell."], "values": {"band_gap_eV": 3.69, "gap_type": "indirect", "valence_top_at": "zone-boundary point k = (0, 1, 0)", "conduction_bottom_at": "near k = (0, 0.33, 0)", "least_direct_gap_eV": 3.72, "least_direct_gap_at": "near k = (0, 0.5, 0)", "band_gap_with_spin_orbit_eV": 3.59, "gap_type_with_spin_orbit": "indirect, but nearly direct", "least_direct_gap_with_spin_orbit_eV": 3.6}, "structure": {"cell": {"a": 4.392, "b": 15.262, "c": 15.427}, "sites": [["Cs", "4c", 0, 0.1063, 0.25], ["Tl", "8f", 0, 0.3672, 0.0507], ["Ag", "4c", 0, 0.8403, 0.25], ["Cl", "4a", 0, 0, 0], ["Cl", "4c", 0, 0.4314, 0.25], ["Cl", "8f", 0, 0.2723, 0.6252]], "relaxed_in": "r²SCAN+rVV10", "starting_structure": "a calculated one from the Alexandria database"}, "ground_state": {"method": "r²SCAN+rVV10", "program": "dft", "energy_above_hull_meV_per_atom": 39, "band_gap_eV": 3.04, "band_gap_with_spin_orbit_eV": 2.95, "magnetic_order": "none"}, "notes_on_the_results": {"notes": ["At their nearest, the two edges' k-points lie 0.27 Å⁻¹ apart."]}, "run_times": {"this_property": ["HSE06 single point with band energies, 2 runs (16 atoms, 12 k-points): 12 s (bands at 2 k-points) and 32 s (bands at 5 k-points) on 16 vCPUs.", "HSE06+SOC single point with band energies (16 atoms, 12 k-points, bands at 2 k-points): 1.9 min on 32 vCPUs (Intel Xeon).", "Together these used 73 vCPU-minutes."]}}